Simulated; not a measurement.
{"formula": "Y2PtGe", "space_group": "P2_1/m", "property": "orbital make-up of the electronic states", "method": {"name": "r²SCAN, with Löwdin's projections of the states", "program": "our DFT code", "known_error": "In our tests on 61 crystals, our DFT code and VASP agreed within 0.05 eV on a centre and 1 point on a share nine times in ten, but another choice of orbitals often changes a share by 10 to 60% of itself, and typically moves a centre by 0.1 eV, or by 0.3 for an early metal's d and 0.7 for a metal's p."}, "notes": ["Our DFT code projects the states on free atoms' orbitals, made orthogonal by Löwdin's method, and our own script averages over energy, so counts and shares are approximate.", "A shell's centre is the mean energy of the middle 80% of its filled states, over all its element's atoms, and its marks are the means around their 10% and 90% points. Its count includes its share of the bonds, so a formally empty shell has one too.", "Energies are from the Fermi level, and states are counted down to −12 eV, or −17 for Y 4d, Ge 4s and Ge 4p. A shell may have gaps between its marks, so its centre is a mean and needn't be a level. Weight in a distant band can pull a mark far out, and the centre too.", "Densities of states are of both spins, and are converged to about 5%, except beside narrow peaks and in dips. Those at the Fermi level are averaged over about 0.1 eV, so beside a steep edge they take in its tail.", "The rest of the states lies in shells that aren't named, such as most elements' outer s, or in no orbital, as between the atoms. Most metals' empty p shells aren't projected on, so their neighbours' counts and shares take in part of that weight.", "The d shell of Y is wide enough to take in part of the neighbours' states, so its weight in the filled states and at the Fermi level can be too high.", "These states are calculated without spin–orbit coupling, which would split Pt 5d."], "structure": {"cell": {"a": 5.796, "b": 4.296, "c": 7.825, "beta": 110.26}, "sites": [["Y", "2e", 0.2172, 0.25, 0.4419], ["Y", "2e", 0.226, 0.25, 0.9157], ["Pt", "2e", 0.6542, 0.25, 0.2894], ["Ge", "2e", 0.6741, 0.25, 0.7937]], "relaxed_in": "r²SCAN", "starting_structure": "a calculated one from the Alexandria database"}, "values": {"filled_shells": {"Y 4d": {"electrons_per_atom": 1.9, "centre_eV": -2.5, "lower_mark_eV": -6.0, "upper_mark_eV": -0.7}, "Pt 5d": {"electrons_per_atom": 9.0, "centre_eV": -3.6, "lower_mark_eV": -4.2, "upper_mark_eV": -2.5}, "Ge 4s": {"electrons_per_atom": 1.4, "centre_eV": -8.56, "lower_mark_eV": -9.3, "upper_mark_eV": -4.3}, "Ge 4p": {"electrons_per_atom": 3.3, "centre_eV": -2.28, "lower_mark_eV": -4.7, "upper_mark_eV": -0.6}}, "states_at_the_fermi_level_per_eV_per_atom": 0.18, "mean_states_per_eV_per_atom_in_ranges_from_the_fermi_level": {"−1.5 to 0 eV": 0.62, "−0.3 to 0 eV": 0.18, "0 to 0.3 eV": 0.35, "0 to 1.5 eV": 0.68}, "shares_at_the_fermi_level_percent": {"Y 4d": 48, "Ge 4p": 30, "Pt 5d": 9, "Ge 4s": 1, "the rest": 12}, "states_at_the_fermi_level_per_eV_per_atom_of_its_element": {"Y 4d": 0.17, "Pt 5d": 0.067, "Ge 4s": 0.006, "Ge 4p": 0.22}}, "ground_state": {"method": "r²SCAN", "program": "our DFT code", "energy_above_hull_meV_per_atom": 0, "magnetic_order": "none"}, "notes_on_the_results": {"notes": ["Within 1.5 eV of the Fermi level the density of states, per eV and atom and averaged over about 0.1 eV, is highest (1.00) at −0.90 eV. It stays above half of that from −1.83 to −0.48 eV, which reaches beyond those 1.5 eV. Within 1.5 eV of the Fermi level it is lowest (0.16) at −0.10 eV."]}, "run_times": {"this_property": ["Our DFT code, r²SCAN single point with density of states (8 atoms, 280 k-points, 1,620-point k-mesh for the density of states): 26 s on 16 vCPUs (AMD EPYC)."]}}